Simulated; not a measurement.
{"material": "amorphous SiO₂/largely crystalline HfO₂ with an oxide layer of Ce, at 3.6×10¹⁴ cations/cm²", "family": "thinner and thicker dipole layers between amorphous silica and largely crystalline hafnia", "design": {"dopant": "Ce", "codopant": null, "share": 50, "cations": 4}, "added_cations_1e14_per_cm2": {"Ce": 3.63}, "method": "Learned potentials made this structure. NEP89 quenched the two films, and PET-MAD relaxed them, and then, with every mass set to 25 u, melted the middle of the stack at 5000 K, held it at 3200 K for 4.5 ps, cooled it to 1400 K in 9 ps and then to 100 K, and relaxed it. r²SCAN at 500 eV (PAW, Γ point, dipole correction) then relaxed it for up to 12 steps, towards 0.12 eV/Å. Atoms tagged 0 stayed where the potentials put them, and those tagged 2 moved as one body. The undoped stacks' and crystalline oxides' values were calculated beforehand in the DFT code, with the same PAW files. A threshold shift is the vacuum step of a blank, which is the same stack with a layer of HfO₂, less this stack's. The blank's layer has as many cations as this one. What HSE06 adds to the blank is taken from a blank with eight. No cell was tested for whether bonds still join the silica to the hafnia.", "check_against_measurements": "At this dose the method failed its check. With La, Al and Y, mean shifts from the blank were 0.165 V off, where predicting no shift gives 0.166, though the three came out in the measured order. From the stack with no layer, which wasn't the check's zero, they were 0.05 V off. The measured values were interpolated or scaled from other doses, and the other elements and quantities are unchecked at this one. No measured shift was compared for Ce.", "limits": "There is no silicon channel, gate metal or fixed charge, and the layer was put at the interface by hand. The potentials have no explicit long-range electrostatics. PET-MAD's energies favour large dipoles more than r²SCAN's do, so it probably exaggerates differences between layers. The slab's free faces can set its gap. The melt's height is fixed by an assumed volume for each oxide, which the added thickness mostly repeats.", "note": "This is one small glass. Its step scatters from glass to glass by 0.6 to 1.2 V, depending on the layer, so only the mean of many is a prediction. A state's shares are as the DFT code divides it among the atoms, and another division would give other shares.", "zero_of_the_shifts": "The blank only adds HfO₂ to HfO₂, which should shift nothing, yet its vacuum step lies 0.21 ± 0.05 V from that of the stack with no layer, for an unknown cause. So the zero of these shifts is unsure by about that much, and those from the blank were mostly more negative than the measured ones.", "threshold_shift_of_all_cells_V": {"mean": -0.343, "standard_error": 0.061, "cells": 125, "mean_from_the_stack_with_no_layer": -0.133}, "r2SCAN": {"vacuum_step_hafnia_less_silica_eV": -0.571, "slab_gap_eV": 1.125, "highest_filled_state_shares": {"Si": 0.0, "O": 0.95, "Hf": 0.05, "Ce": 0.0}, "lowest_empty_state_shares": {"Si": 0.0, "O": 0.03, "Hf": 0.0, "Ce": 0.97}, "threshold_shift_V": -1.031, "largest_force_left_eV_per_angstrom": 0.108, "dopants": {"Ce": {"effective_coordination_number": 4.55, "oxygen_bond_angstrom": 2.193, "share_of_its_oxygens_on_Si": 0.37, "share_of_its_oxygens_on_Hf": 0.74}}, "Si_O_Si_bridges": 43, "oxygens_on_one_Si": 10, "O_O_bonds": 0}, "structure_from_the_learned_potentials": {"cell_angstrom": [10.5, 10.5, 28.0], "elements": "Si Si O O Si O O Si O Si Si Si O O O O Si Si O O O O Si O O O O O Si O Si O O O O O Si O Si O Si O O O O O O O O O Si O Si Si Si Si O Si O O O O O Si Si O O O O O O Si O O O O O O Hf O O O O O Hf O O Hf O Hf O O Hf O O O Hf Hf O Hf Hf O O Hf O O O O Hf Hf O Hf Hf Hf O O O O Hf O O O O O O O Hf O Hf Hf O O Hf O O O O Hf Hf Hf O Hf O O Ce O O O O O Ce O Ce O O Ce", "tags": "100111101110010111010010101001011010100111000111111010001110000100111010112212212112222221111121121222211212222121211112221111112122212121211122111111111111", "positions_angstrom": [[6.009, 3.552, 13.723], [10.06, 7.42, 6.354], [2.42, 7.739, 7.492], [3.56, 7.89, 9.722], [5.33, 9.937, 15.346], [0.571, 3.39, 9.531], [6.926, 3.184, 10.441], [6.4, 3.985, 6.9], [5.078, 10.063, 10.098], [3.94, 0.009, 11.167], [7.646, 2.188, 11.487], [7.18, 6.887, 6.047], [9.618, 8.591, 7.405], [10.379, 6.029, 16.839], [2.889, 2.609, 8.416], [0.543, 9.526, 9.88], [10.108, 3.689, 10.798], [7.462, 4.536, 9.711], [6.654, 5.325, 5.957], [0.432, 4.165, 12.122], [2.307, 5.9, 5.696], [6.117, 7.909, 5.317], [5.05, 5.229, 11.117], [0.992, 3.598, 6.89], [4.171, 4.332, 10.07], [8.722, 7.001, 5.488], [9.726, 7.845, 11.785], [6.251, 1.048, 8.464], [8.091, 9.01, 7.77], [6.508, 4.27, 15.055], [3.432, 8.661, 8.342], [2.525, 0.587, 10.569], [2.257, 9.797, 17.119], [0.709, 1.144, 8.337], [5.483, 4.541, 12.525], [4.889, 4.062, 7.469], [10.456, 10.025, 13.993], [2.571, 5.163, 8.171], [4.986, 8.916, 5.942], [0.25, 8.504, 14.556], [1.587, 0.13, 9.298], [0.56, 10.027, 12.454], [0.806, 8.001, 5.449], [0.138, 6.085, 7.114], [6.625, 2.439, 6.319], [4.141, 0.049, 14.428], [7.237, 0.711, 11.033], [8.87, 10.377, 13.938], [8.978, 4.78, 10.273], [6.394, 5.654, 10.262], [3.263, 7.751, 11.283], [2.778, 10.134, 8.335], [0.416, 8.846, 11.353], [1.266, 2.675, 8.225], [3.678, 4.028, 8.536], [6.469, 0.862, 6.839], [4.144, 6.468, 11.721], [3.951, 1.417, 13.57], [7.144, 2.545, 13.012], [7.447, 4.266, 8.099], [7.717, 10.283, 6.783], [4.834, 8.659, 7.548], [3.55, 8.438, 5.255], [6.567, 0.063, 9.718], [1.484, 5.181, 6.945], [7.299, 7.582, 7.533], [2.455, 1.86, 13.303], [7.653, 9.446, 9.262], [9.254, 2.372, 11.298], [5.354, 0.035, 5.914], [3.682, 9.13, 12.008], [2.321, 7.546, 5.877], [2.342, 2.568, 17.198], [7.443, 9.615, 17.307], [3.493, 4.393, 22.694], [5.938, 7.887, 22.742], [7.642, 0.949, 19.106], [6.258, 6.136, 20.929], [7.375, 0.888, 21.209], [5.827, 8.4, 15.263], [3.537, 6.132, 20.733], [10.173, 4.383, 18.777], [10.18, 9.877, 16.944], [8.792, 9.635, 20.733], [7.375, 4.387, 21.215], [8.746, 7.888, 22.69], [3.492, 0.888, 22.684], [2.126, 7.885, 21.211], [5.933, 0.883, 22.734], [1.12, 4.315, 17.267], [4.851, 0.882, 18.991], [7.597, 6.162, 17.086], [8.98, 9.623, 18.614], [5.075, 6.051, 16.809], [8.739, 0.89, 22.686], [6.476, 0.626, 15.407], [3.754, 6.148, 18.603], [10.04, 6.135, 22.318], [2.94, 7.845, 15.37], [2.126, 4.387, 21.216], [4.791, 9.633, 22.313], [6.257, 2.638, 20.927], [1.012, 9.636, 20.931], [0.912, 2.942, 13.864], [2.483, 5.924, 17.024], [5.937, 4.382, 22.745], [9.468, 3.223, 14.255], [8.785, 2.641, 20.733], [4.788, 6.134, 22.321], [2.123, 0.887, 21.214], [3.536, 2.643, 20.735], [9.039, 6.14, 18.537], [7.378, 7.885, 21.215], [3.758, 2.675, 18.631], [1.007, 6.135, 20.924], [1.556, 4.172, 15.177], [4.735, 2.678, 14.178], [4.921, 4.468, 18.772], [9.036, 2.667, 18.636], [8.744, 4.393, 22.691], [3.539, 9.633, 20.729], [1.006, 2.636, 20.924], [2.336, 0.865, 19.102], [7.646, 7.82, 19.073], [4.916, 7.922, 18.578], [10.296, 2.575, 16.941], [1.029, 0.926, 17.436], [4.862, 10.006, 16.93], [10.038, 9.635, 22.32], [6.357, 4.364, 17.228], [0.688, 7.883, 22.741], [0.682, 0.887, 22.743], [4.788, 2.636, 22.32], [5.172, 2.643, 17.136], [0.686, 4.383, 22.741], [7.622, 4.347, 18.971], [3.495, 7.886, 22.683], [3.637, 9.655, 18.608], [10.037, 2.636, 22.318], [6.417, 7.819, 17.239], [2.372, 4.397, 19.051], [6.286, 0.957, 17.563], [6.262, 9.634, 20.921], [8.785, 6.138, 20.733], [3.659, 6.151, 15.023], [0.478, 0.921, 14.777], [1.639, 7.695, 11.47], [4.607, 1.12, 12.102], [10.126, 7.898, 18.632], [1.991, 6.142, 13.51], [0.153, 6.491, 13.224], [10.153, 0.918, 18.929], [1.032, 7.979, 16.863], [7.682, 2.558, 17.065], [2.428, 7.879, 19.02], [8.57, 1.627, 15.098]]}, "structure_after_r2SCAN": {"cell_angstrom": [10.5, 10.5, 28.0], "elements": "Si Si O O Si O O Si O Si Si Si O O O O Si Si O O O O Si O O O O O Si O Si O O O O O Si O Si O Si O O O O O O O O O Si O Si Si Si Si O Si O O O O O Si Si O O O O O O Si O O O O O O Hf O O O O O Hf O O Hf O Hf O O Hf O O O Hf Hf O Hf Hf O O Hf O O O O Hf Hf O Hf Hf Hf O O O O Hf O O O O O O O Hf O Hf Hf O O Hf O O O O Hf Hf Hf O Hf O O Ce O O O O O Ce O Ce O O Ce", "tags": "100111101110010111010010101001011010100111000111111010001110000100111010112212212112222221111121121222211212222121211112221111112122212121211122111111111111", "positions_angstrom": [[5.935, 3.627, 13.696], [10.06, 7.42, 6.354], [2.42, 7.739, 7.492], [3.597, 7.895, 9.708], [5.144, 10.066, 15.229], [0.576, 3.393, 9.542], [6.888, 3.216, 10.414], [6.4, 3.985, 6.9], [5.053, 10.105, 10.111], [3.905, 0.051, 11.169], [7.581, 2.232, 11.497], [7.18, 6.887, 6.047], [9.618, 8.591, 7.405], [10.299, 6.273, 16.738], [2.889, 2.609, 8.416], [0.582, 9.404, 9.85], [10.057, 3.71, 10.761], [7.448, 4.556, 9.694], [6.654, 5.325, 5.957], [0.311, 4.197, 12.128], [2.307, 5.9, 5.696], [6.117, 7.909, 5.317], [5.073, 5.272, 11.072], [0.992, 3.598, 6.89], [4.157, 4.38, 10.058], [8.722, 7.001, 5.488], [9.845, 7.643, 11.835], [6.251, 1.048, 8.464], [8.091, 9.01, 7.77], [6.338, 4.519, 14.968], [3.432, 8.661, 8.342], [2.476, 0.577, 10.562], [2.161, 10.009, 17.046], [0.709, 1.144, 8.337], [5.465, 4.593, 12.471], [4.889, 4.062, 7.469], [10.539, 9.917, 13.901], [2.571, 5.163, 8.171], [4.986, 8.916, 5.942], [0.381, 8.429, 14.515], [1.56, 0.091, 9.291], [0.625, 9.908, 12.374], [0.806, 8.001, 5.449], [0.138, 6.085, 7.114], [6.625, 2.439, 6.319], [3.905, 0.207, 14.407], [7.204, 0.74, 11.044], [8.924, 10.096, 13.884], [8.967, 4.809, 10.219], [6.401, 5.7, 10.206], [3.324, 7.777, 11.267], [2.778, 10.134, 8.335], [0.46, 8.683, 11.321], [1.266, 2.675, 8.225], [3.678, 4.028, 8.536], [6.469, 0.862, 6.839], [4.274, 6.562, 11.706], [3.809, 1.581, 13.524], [7.001, 2.597, 12.968], [7.447, 4.266, 8.099], [7.717, 10.283, 6.783], [4.834, 8.659, 7.548], [3.55, 8.438, 5.255], [6.552, 0.075, 9.731], [1.484, 5.181, 6.945], [7.299, 7.582, 7.533], [2.348, 2.104, 13.224], [7.637, 9.454, 9.26], [9.197, 2.403, 11.26], [5.354, 0.035, 5.914], [3.682, 9.161, 12.014], [2.321, 7.546, 5.877], [2.227, 2.793, 16.965], [7.411, 9.849, 17.095], [3.349, 4.596, 22.554], [5.794, 8.09, 22.602], [7.499, 1.129, 18.963], [6.114, 6.338, 20.79], [7.231, 1.091, 21.069], [5.669, 8.525, 15.067], [3.393, 6.335, 20.593], [10.054, 4.568, 18.579], [10.036, 10.136, 16.779], [8.648, 9.838, 20.593], [7.231, 4.59, 21.076], [8.602, 8.091, 22.55], [3.348, 1.091, 22.545], [1.982, 8.088, 21.071], [5.789, 1.086, 22.594], [0.974, 4.528, 17.055], [4.71, 1.072, 18.837], [7.525, 6.393, 16.974], [8.89, 9.841, 18.495], [5.051, 6.32, 16.776], [8.595, 1.093, 22.546], [6.293, 0.732, 15.246], [3.611, 6.308, 18.442], [9.896, 6.338, 22.178], [2.972, 8.163, 15.393], [1.982, 4.59, 21.076], [4.647, 9.836, 22.173], [6.113, 2.841, 20.787], [0.868, 9.839, 20.791], [0.625, 2.882, 13.799], [2.444, 6.033, 16.767], [5.793, 4.586, 22.605], [9.204, 2.69, 14.108], [8.641, 2.844, 20.593], [4.645, 6.337, 22.181], [1.979, 1.09, 21.074], [3.392, 2.846, 20.595], [8.953, 6.345, 18.407], [7.234, 8.088, 21.075], [3.599, 2.887, 18.478], [0.863, 6.338, 20.784], [0.824, 4.441, 14.919], [4.648, 2.785, 14.165], [4.798, 4.652, 18.63], [8.909, 2.85, 18.486], [8.6, 4.596, 22.551], [3.395, 9.836, 20.589], [0.862, 2.839, 20.784], [2.22, 1.128, 18.966], [7.514, 8.067, 18.934], [4.796, 8.113, 18.543], [10.181, 2.7, 16.797], [0.942, 1.127, 17.332], [4.821, 10.051, 16.849], [9.894, 9.838, 22.18], [6.265, 4.538, 17.12], [0.544, 8.086, 22.601], [0.538, 1.09, 22.603], [4.644, 2.839, 22.18], [5.048, 2.835, 17.016], [0.542, 4.586, 22.601], [7.513, 4.534, 18.825], [3.351, 8.089, 22.544], [3.535, 9.834, 18.509], [9.893, 2.839, 22.178], [6.323, 8.047, 17.234], [2.238, 4.6, 18.887], [6.134, 1.161, 17.438], [6.118, 9.837, 20.782], [8.641, 6.341, 20.593], [4.035, 6.709, 14.835], [0.528, 0.813, 14.662], [1.724, 7.59, 11.466], [4.506, 1.2, 12.095], [10.006, 8.122, 18.514], [2.31, 6.163, 13.574], [0.388, 6.374, 13.371], [10.039, 1.11, 18.823], [1.021, 8.131, 16.793], [7.558, 2.693, 16.917], [2.291, 8.04, 18.849], [8.565, 1.154, 15.246]]}, "run_times": ["melt and quench of 2 cells with the learned potential PET-MAD, 64 runs (156 atoms): 2,606 to 5,207 s each on 4 vCPUs (AMD EPYC, Intel Xeon).", "r²SCAN relaxation, 128 runs (156 atoms): 310 to 4,120 s each on 16 vCPUs (AMD EPYC, Intel Xeon).", "HSE06 single point, 4 runs (156 atoms): 414 to 1,351 s each on 16 vCPUs (AMD EPYC)."]}